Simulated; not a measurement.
{"formula": "Ba5TeSe4", "space_group": "Immm", "property": "Seebeck coefficient against doping and temperature", "of": {"carriers": "holes"}, "method": {"name": "Boltzmann equation at a constant relaxation time, on r²SCAN's bands with spin–orbit coupling and without rVV10", "program": "The DFT code and BoltzTraP2 26.3.1", "known_error": "In our only tests with gaps over 1 eV in r²SCAN, on three oxides and TiCoSb, whose gaps reach 2.2 eV, it fell short of all 14 measured coefficients, typically by a third. Our checks add no k-points between the lines that a note describes, so a value can occasionally be off by several times what they show, above all where many bands cross near an edge, as in a supercell."}, "notes": ["Each mass is that of one parabolic band with as many holes and the same conductivity or Seebeck coefficient.", "The values without an axis are for grains of all orientations side by side.", "While one sign of carrier conducts, the coefficient depends on how the relaxation time changes with energy, and not on its length. The second set of values has scattering in proportion to the density of states, which in doped crystals missed measurements by more, nearly always falling short, and sometimes had the wrong sign.", "Doping only moves the Fermi level in the static crystal's bands, which is crude at 10²¹ per cm³. Phonon drag and polarons are left out, and whether the crystal can be so doped or so heated isn't calculated.", "The remaining notes are on the crystal's structure and ground state.", "The gap in r²SCAN+rVV10 is typically 20 to 30% too narrow, by our tests.", "With spin–orbit coupling a gap in r²SCAN+rVV10 is usually too narrow, so it needn't be nearer the real one than the gap without."], "values": {"net_doping_per_cm3": [1e+18, 1e+19, 1e+20, 1e+21], "seebeck_coefficient_microvolt_per_K": {"300 K": [500, 310, 158, 60], "600 K": [636, 440, 253, 99], "900 K": [699, 501, 307, 130]}, "seebeck_coefficient_with_scattering_by_density_of_states_microvolt_per_K": {"300 K": [395, 205, 69, 19], "600 K": [527, 331, 155, 52], "900 K": [605, 408, 220, 77]}, "seebeck_coefficient_by_axis_microvolt_per_K": {"a": {"300 K": [483, 293, 145, 65], "600 K": [628, 431, 248, 106], "900 K": [698, 500, 307, 134]}, "b": {"300 K": [516, 325, 168, 64], "600 K": [648, 451, 262, 102], "900 K": [706, 508, 313, 132]}, "c": {"300 K": [486, 295, 143, 21], "600 K": [606, 409, 222, 55], "900 K": [664, 466, 272, 99]}}, "conductivity_over_relaxation_time_1e18_per_ohm_m_s": {"300 K": [0.033, 0.32, 2.8, 21], "600 K": [0.026, 0.26, 2.4, 20], "900 K": [0.022, 0.21, 2.1, 17]}, "conductivity_over_relaxation_time_by_axis_1e18_per_ohm_m_s": {"a": {"300 K": [0.034, 0.33, 2.6, 18], "600 K": [0.024, 0.23, 2.2, 17], "900 K": [0.019, 0.19, 1.9, 16]}, "b": {"300 K": [0.05, 0.49, 4.7, 40], "600 K": [0.044, 0.44, 4.2, 36], "900 K": [0.038, 0.38, 3.7, 32]}, "c": {"300 K": [0.015, 0.14, 1.2, 6.5], "600 K": [0.0098, 0.097, 0.89, 5.1], "900 K": [0.007, 0.07, 0.66, 4.4]}}, "undoped_seebeck_coefficient_microvolt_per_K": {"900 K": -596}, "undoped_seebeck_coefficient_with_scattering_by_density_of_states_microvolt_per_K": {"900 K": -831}, "undoped_seebeck_coefficient_by_axis_microvolt_per_K": {"a": {"900 K": -668}, "b": {"900 K": -316}, "c": {"900 K": -988}}, "undoped_conductivity_over_relaxation_time_1e18_per_ohm_m_s": {"900 K": 4.2e-05}, "undoped_conductivity_over_relaxation_time_by_axis_1e18_per_ohm_m_s": {"a": {"900 K": 4.2e-05}, "b": {"900 K": 5.3e-05}, "c": {"900 K": 3e-05}}, "undoped_carriers_of_each_sign_per_cm3": {"900 K": 510000000000000.0}, "fermi_level_below_the_valence_band_top_eV": {"300 K": [-0.08, -0.01, 0.07, 0.22], "600 K": [-0.23, -0.11, 0.02, 0.2], "900 K": [-0.42, -0.24, -0.06, 0.17]}, "conductivity_mass_in_electron_masses": {"300 K": [0.86, 0.88, 1.0, 1.3], "600 K": [1.1, 1.1, 1.2, 1.4], "900 K": [1.3, 1.3, 1.3, 1.6]}, "seebeck_mass_in_electron_masses": {"300 K": [1.1, 1.1, 1.4, 2.0], "600 K": [1.5, 1.5, 1.6, 1.8], "900 K": [1.6, 1.6, 1.7, 1.7]}, "highest_power_factor_over_relaxation_time_1e10_W_per_m_K2_s": {"300 K": 8.2, "600 K": 22, "900 K": 31}, "doping_at_that_power_factor_per_cm3": {"300 K": 7e+20, "600 K": 5e+20, "900 K": 6e+20}, "seebeck_coefficient_at_that_power_factor_microvolt_per_K": {"300 K": 74, "600 K": 144, "900 K": 166}, "with_a_coefficient_of_at_least_100_microvolt_per_K": {"highest_power_factor_over_relaxation_time_1e10_W_per_m_K2_s": {"300 K": 8.1}, "doping_at_that_power_factor_per_cm3": {"300 K": 3e+20}, "seebeck_coefficient_at_that_power_factor_microvolt_per_K": {"300 K": 101}}, "gap_of_these_bands_eV": 1.98}, "structure": {"cell": {"a": 4.723, "b": 6.708, "c": 23.667}, "sites": [["Ba", "2a", 0, 0, 0], ["Ba", "4i", 0, 0, 0.1987], ["Ba", "4i", 0, 0, 0.3934], ["Te", "2d", 0.5, 0, 0.5], ["Se", "4j", 0.5, 0, 0.1009], ["Se", "4j", 0.5, 0, 0.2971]], "relaxed_in": "r²SCAN+rVV10", "starting_structure": "a calculated one from the Alexandria database"}, "ground_state": {"method": "r²SCAN+rVV10", "program": "dft", "energy_above_hull_meV_per_atom": 14, "magnetic_order": "none"}, "notes_on_the_results": {"notes": ["The bands have a gap of 1.98 eV, against a gap of 2.16 eV without spin–orbit coupling.", "Within 0.3 eV of their top, the valence bands have maxima at Γ (one valley) and at Γ (one valley, 0.09 eV lower).", "The sums count the calculated bands' states within 1.2 eV of the band edges, with BoltzTraP2's limit on the Fermi function's argument (fd._FD_XMAX) set to 60. For the second set, our script finds the mean squared velocity at each energy in bins of 0.005 meV, on up to eight randomly shifted k-meshes.", "BoltzTraP2 interpolated the bands from 705 k-points that symmetry leaves distinct, and misses further points near the edges by about 1 meV. The crystal's lattice planes lie up to 11.8 Å apart, so each k-point near a band edge was put on a line of 16 across the zone, at right angles to those planes. As a check, the sums were repeated with lines of half as many, and with a Fourier series that is smoother from one line to the next, each time with other random shifts. That changes the given tables of Seebeck coefficients and conductivities by 1% or less, with a coefficient's size taken as at least 86 μV/K and at most 500.", "The undoped values hang on the gap, and the coefficient above all on the assumption that electrons and holes have the same relaxation time. At 900 K they hold only for a perfect crystal, since a real one's defects can outnumber so few carriers. At 300 and 600 K so few carriers cross the gap that they aren't given.", "The highest power factor is sought among the dopings of 10¹⁷ to 10²¹ per cm³ that give the coefficient the carriers' own sign, and leave the Fermi level within 0.5 eV of the gap. At 300 K its coefficient is under 100 μV/K in size, so the carriers' own conduction of heat would leave a poor thermoelectric."]}, "run_times": {"this_property": ["r²SCAN single point, 2 runs (10 atoms): 10 s (25 k-points) and 22 s (120 k-points) on 4 vCPUs (AMD EPYC).", "r²SCAN single point with band energies, 2 runs (10 atoms, 25 k-points): 12 s (bands at 13 k-points) and 29 s (bands at 59 k-points) on 4 vCPUs (AMD EPYC).", "r²SCAN+SOC single point with band energies, 3 runs (10 atoms, 25 k-points): from 20 s (bands at 32 k-points) to 47 s (bands at 102 k-points) on 16 vCPUs (AMD EPYC), summing to 1.9 min.", "r²SCAN+SOC single point with band energies, 2 runs (10 atoms, 25 k-points): 3.2 min (bands at 249 k-points) and 6.0 min (bands at 250 k-points) on 16 vCPUs (Intel Xeon).", "BoltzTraP2, band interpolation and Boltzmann transport, 3 runs (10 atoms, 15 bands): from 14 s (375 irreducible k-points) to 21 s (705 irreducible k-points) on 4 vCPUs (AMD EPYC), summing to 52 s.", "BoltzTraP2, band interpolation and search for valleys (10 atoms, 15 bands, 212 irreducible k-points): 2 s on 4 vCPUs (Intel Xeon).", "Together these used 3.1 vCPU-hours."]}}